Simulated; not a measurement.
{"material": "amorphous Si₀.₆Nb₀.₄O₂.₂ on InP", "family": "amorphous insulators on silicon, germanium and other cubic channels", "design": {"channel": "InP", "host": "Si", "guest": "Nb", "share": 0.4, "nitrogen": 0}, "what": "one cell of amorphous Si₀.₆Nb₀.₄O₂.₂", "formula": "Nb14O77Si21", "method": "Quenched from the melt with the learned potential PET-MAD, which also gave the vibrations, and relaxed with its cell in r²SCAN (our DFT code). The gap with vibrations is from one snapshot, so its difference from the gap at rest is noisy. A gap is at Γ. It passes over one filled level for every 20 anions, and up to as many empty ones that are spread over fewer than ten atoms. The optical permittivity is from r²SCAN in VASP.", "check_against_measurements": {"summary": "This method failed its check, against internal photoemission from one group on 12 channels and photoemission from seven groups on silicon. Between channels, a change in the insulator's conduction edge over the channel's valence edge was 0.68 eV off (root mean square), where 0.5 was allowed and predicting no change gives 0.70. A change of insulator was 0.69 eV off for electrons, against 0.64, and 0.87 for holes, against 0.92. Without silica, both were about twice as far off as predicting no change. Against internal photoemission, the conduction edges of insulators other than silica lay 0.5 eV too low on silicon, on average, and 0.5 eV too high on germanium. Barriers for holes were 0.7 eV too high on average, and Al₂O₃'s and HfO₂'s on silicon 0.9 to 2.3 eV too high. Nine of the alloy channels weren't compared, SiGe among them. The channel's gap, which the barrier for electrons subtracts, is unchecked, as are the density, the permittivity and the bonds.", "properties": {}}, "caveats": ["By our own rule, a cell is partly crystallised if its cations' strongest Bragg peak is over half a perfect crystal's. Glassy ones have 0.15 to 0.4 of it, and some lie between.", "The hybrid's gaps of these glasses can miss those of real films by about 2 eV either way. Silica's is 9.9 eV against a measured 8.9 (Afanas'ev and Stesmans, 2000)."], "quench_ps": 13.8, "partly_crystallised": false, "density_g_cm3": 2.737, "optical_permittivity_zz": 2.646, "gap_ev": {"r2scan": 4.099, "hse06": 5.238, "dielectric_dependent_pbe0": 7.249, "dielectric_dependent_pbe0_with_vibrations": 6.786}, "cations": {"Nb": {"anions_around": 5.0, "median_bond_angstrom": 1.929}, "Si": {"anions_around": 4.0, "median_bond_angstrom": 1.621}}, "largest_force_left_ev_angstrom": 0.032, "structure_from_learned_potential": {"lattice_angstrom": [[12.385, 0.0, 0.0], [0.0, 12.385, 0.0], [0.0, 0.0, 12.385]], "sites_fractional": [["O", 0.6979, 0.317, 0.9802], ["O", 0.7289, 0.0551, 0.3697], ["O", 0.2048, 0.0158, 0.5895], ["Si", 0.3472, 0.4022, 0.3018], ["Nb", 0.1311, 0.7118, 0.7221], ["O", 0.2988, 0.6863, 0.141], ["O", 0.8628, 0.3287, 0.3611], ["Si", 0.7216, 0.4137, 0.0619], ["Si", 0.7969, 0.4068, 0.2807], ["O", 0.1709, 0.0945, 0.7906], ["Nb", 0.8839, 0.31, 0.6965], ["O", 0.9095, 0.6622, 0.0536], ["O", 0.9077, 0.4246, 0.7682], ["Nb", 0.5708, 0.0594, 0.3539], ["Si", 0.663, 0.0281, 0.1148], ["Nb", 0.3606, 0.2496, 0.5299], ["O", 0.0149, 0.5419, 0.4175], ["O", 0.3874, 0.7574, 0.3478], ["Si", 0.8163, 0.6318, 0.9703], ["O", 0.5536, 0.9391, 0.6849], ["O", 0.9629, 0.9688, 0.5081], ["O", 0.5766, 0.5281, 0.6976], ["Si", 0.5693, 0.4498, 0.2425], ["Si", 0.2224, 0.0364, 0.4621], ["O", 0.7692, 0.8519, 0.5851], ["O", 0.8334, 0.865, 0.3509], ["O", 0.0086, 0.2194, 0.71], ["Nb", 0.601, 0.3737, 0.6795], ["O", 0.8561, 0.5243, 0.2832], ["O", 0.4074, 0.0288, 0.8287], ["O", 0.7727, 0.5132, 0.9951], ["O", 0.3143, 0.8794, 0.7201], ["O", 0.8073, 0.212, 0.8042], ["O", 0.173, 0.866, 0.9674], ["O", 0.5446, 0.873, 0.8813], ["Si", 0.9882, 0.0703, 0.4248], ["Si", 0.0223, 0.6985, 0.1108], ["O", 0.1132, 0.0693, 0.3996], ["O", 0.0221, 0.1719, 0.9159], ["O", 0.9285, 0.048, 0.3108], ["O", 0.7376, 0.3347, 0.6304], ["Nb", 0.9558, 0.5525, 0.5591], ["O", 0.0157, 0.6587, 0.2356], ["O", 0.5907, 0.2941, 0.8032], ["O", 0.6557, 0.7256, 0.7488], ["O", 0.4631, 0.373, 0.2452], ["O", 0.509, 0.7166, 0.1329], ["Si", 0.0433, 0.1264, 0.7943], ["O", 0.2434, 0.3437, 0.2465], ["O", 0.7203, 0.7278, 0.959], ["O", 0.5937, 0.0968, 0.2045], ["O", 0.6062, 0.9242, 0.4536], ["O", 0.2582, 0.9192, 0.4125], ["O", 0.0887, 0.024, 0.0847], ["O", 0.1996, 0.6831, 0.8429], ["Nb", 0.6881, 0.1943, 0.8897], ["Nb", 0.6133, 0.8543, 0.5763], ["O", 0.3047, 0.1336, 0.44], ["Nb", 0.8852, 0.8417, 0.4917], ["O", 0.2557, 0.2931, 0.6086], ["O", 0.4444, 0.7039, 0.6965], ["Si", 0.3562, 0.7855, 0.6416], ["O", 0.5943, 0.7023, 0.5581], ["O", 0.5874, 0.928, 0.0823], ["O", 0.7037, 0.1036, 0.0158], ["O", 0.6122, 0.0769, 0.8266], ["O", 0.0756, 0.3114, 0.3794], ["O", 0.8469, 0.6499, 0.8406], ["O", 0.1229, 0.6604, 0.0388], ["O", 0.0278, 0.8288, 0.1249], ["Si", 0.114, 0.3411, 0.2565], ["Si", 0.7561, 0.7478, 0.8309], ["Si", 0.9618, 0.3028, 0.4415], ["Si", 0.9446, 0.9032, 0.8153], ["O", 0.6712, 0.4102, 0.3167], ["O", 0.3285, 0.5314, 0.2868], ["Nb", 0.4907, 0.8209, 0.0216], ["Si", 0.379, 0.8729, 0.4072], ["O", 0.9688, 0.9091, 0.9423], ["Nb", 0.2596, 0.7407, 0.0021], ["O", 0.244, 0.7206, 0.6154], ["Nb", 0.4108, 0.655, 0.2404], ["O", 0.9654, 0.0225, 0.7672], ["O", 0.3597, 0.8715, 0.0572], ["O", 0.8022, 0.368, 0.1554], ["Nb", 0.2953, 0.0385, 0.7185], ["O", 0.3549, 0.3637, 0.4245], ["O", 0.3855, 0.1223, 0.6398], ["Si", 0.9858, 0.5456, 0.2895], ["O", 0.7723, 0.9807, 0.1743], ["O", 0.6117, 0.4542, 0.1186], ["O", 0.9519, 0.379, 0.5516], ["O", 0.056, 0.4548, 0.2282], ["O", 0.4973, 0.3219, 0.5942], ["O", 0.4486, 0.9618, 0.3437], ["O", 0.0676, 0.2552, 0.17], ["Si", 0.0667, 0.9087, 0.0299], ["O", 0.4164, 0.8409, 0.5345], ["O", 0.5348, 0.5691, 0.2811], ["O", 0.3927, 0.7098, 0.9415], ["Si", 0.5661, 0.6555, 0.679], ["Si", 0.8131, 0.9884, 0.2969], ["Nb", 0.1061, 0.1709, 0.0464], ["O", 0.9641, 0.7222, 0.5207], ["O", 0.5258, 0.1678, 0.43], ["O", 0.9467, 0.1796, 0.4836], ["O", 0.0511, 0.5922, 0.6784], ["O", 0.2372, 0.1963, 0.0149], ["O", 0.8193, 0.5678, 0.5729], ["O", 0.8199, 0.8593, 0.8014], ["O", 0.0275, 0.8224, 0.7492], ["Si", 0.5264, 0.9797, 0.8105]]}, "structure_after_r2scan": {"lattice_angstrom": [[12.131, 0.013, 0.195], [0.013, 12.442, 0.145], [0.195, 0.145, 12.557]], "sites_fractional": [["O", 0.6928, 0.3181, 0.986], ["O", 0.7412, 0.0515, 0.3628], ["O", 0.2078, 0.0188, 0.5936], ["Si", 0.3437, 0.4029, 0.2957], ["Nb", 0.126, 0.7173, 0.7244], ["O", 0.2917, 0.7018, 0.1503], ["O", 0.8531, 0.311, 0.3489], ["Si", 0.7241, 0.4169, 0.0585], ["Si", 0.7949, 0.402, 0.2766], ["O", 0.167, 0.0951, 0.7909], ["Nb", 0.8826, 0.3105, 0.6826], ["O", 0.9023, 0.6596, 0.0633], ["O", 0.919, 0.4393, 0.7207], ["Nb", 0.5806, 0.0587, 0.3542], ["Si", 0.6722, 0.0257, 0.1151], ["Nb", 0.359, 0.2509, 0.5265], ["O", 0.0178, 0.535, 0.4243], ["O", 0.3878, 0.7547, 0.3566], ["Si", 0.8175, 0.6335, 0.9731], ["O", 0.5637, 0.944, 0.6873], ["O", 0.9716, 0.9564, 0.5011], ["O", 0.5746, 0.527, 0.7025], ["Si", 0.5674, 0.4551, 0.2368], ["Si", 0.2289, 0.0363, 0.4672], ["O", 0.7749, 0.8456, 0.5875], ["O", 0.8394, 0.8577, 0.349], ["O", 0.006, 0.2193, 0.704], ["Nb", 0.592, 0.3735, 0.6846], ["O", 0.8558, 0.5156, 0.2944], ["O", 0.4108, 0.0307, 0.826], ["O", 0.7805, 0.5101, 0.9837], ["O", 0.3191, 0.8843, 0.7215], ["O", 0.808, 0.2297, 0.8069], ["O", 0.1705, 0.875, 0.9801], ["O", 0.5515, 0.8758, 0.8826], ["Si", 0.9936, 0.06, 0.4195], ["Si", 0.0144, 0.6987, 0.1195], ["O", 0.1224, 0.0731, 0.4023], ["O", 0.0186, 0.1859, 0.9111], ["O", 0.9443, 0.0363, 0.3041], ["O", 0.7298, 0.331, 0.6315], ["Nb", 0.9566, 0.5405, 0.5681], ["O", 0.0101, 0.6576, 0.2431], ["O", 0.5839, 0.2954, 0.8097], ["O", 0.6575, 0.7189, 0.7556], ["O", 0.4605, 0.378, 0.2335], ["O", 0.5061, 0.718, 0.1369], ["Si", 0.0385, 0.1313, 0.7953], ["O", 0.2436, 0.34, 0.2416], ["O", 0.7136, 0.7232, 0.9628], ["O", 0.6009, 0.0928, 0.2043], ["O", 0.6157, 0.9273, 0.4582], ["O", 0.2624, 0.9177, 0.4226], ["O", 0.0584, 0.0277, 0.0791], ["O", 0.1917, 0.6965, 0.8466], ["Nb", 0.6874, 0.1989, 0.894], ["Nb", 0.6165, 0.8552, 0.5793], ["O", 0.3174, 0.1298, 0.4415], ["Nb", 0.8904, 0.831, 0.4885], ["O", 0.2416, 0.2868, 0.5956], ["O", 0.4459, 0.7072, 0.7031], ["Si", 0.3584, 0.7888, 0.6466], ["O", 0.6015, 0.7023, 0.5649], ["O", 0.5963, 0.9268, 0.0817], ["O", 0.7123, 0.1038, 0.0154], ["O", 0.6197, 0.0797, 0.8296], ["O", 0.0689, 0.2992, 0.3679], ["O", 0.8555, 0.6617, 0.8474], ["O", 0.1195, 0.6647, 0.0464], ["O", 0.0139, 0.8287, 0.1297], ["Si", 0.1114, 0.3392, 0.249], ["Si", 0.753, 0.7503, 0.8366], ["Si", 0.9513, 0.2872, 0.4293], ["Si", 0.9375, 0.9059, 0.817], ["O", 0.6654, 0.4072, 0.3096], ["O", 0.3198, 0.5316, 0.2825], ["Nb", 0.4962, 0.8235, 0.0241], ["Si", 0.385, 0.87, 0.4129], ["O", 0.9614, 0.8975, 0.942], ["Nb", 0.2566, 0.7478, 0.009], ["O", 0.245, 0.7275, 0.6192], ["Nb", 0.4044, 0.6589, 0.2445], ["O", 0.956, 0.0296, 0.7788], ["O", 0.3645, 0.8793, 0.055], ["O", 0.8062, 0.3746, 0.1506], ["Nb", 0.2971, 0.0419, 0.7195], ["O", 0.3555, 0.3625, 0.4167], ["O", 0.388, 0.1285, 0.6404], ["Si", 0.987, 0.5425, 0.2997], ["O", 0.7833, 0.9765, 0.1716], ["O", 0.6159, 0.4681, 0.1154], ["O", 0.9395, 0.3632, 0.5348], ["O", 0.0586, 0.4573, 0.2311], ["O", 0.486, 0.3283, 0.6012], ["O", 0.4586, 0.957, 0.3475], ["O", 0.0644, 0.2627, 0.1587], ["Si", 0.0525, 0.9087, 0.0328], ["O", 0.4252, 0.8408, 0.5384], ["O", 0.53, 0.5701, 0.2812], ["O", 0.3926, 0.7124, 0.95], ["Si", 0.5687, 0.6549, 0.6843], ["Si", 0.8248, 0.9799, 0.292], ["Nb", 0.0971, 0.1711, 0.0417], ["O", 0.9692, 0.7134, 0.5211], ["O", 0.5383, 0.1686, 0.4275], ["O", 0.9381, 0.1646, 0.4749], ["O", 0.0543, 0.5968, 0.6788], ["O", 0.2344, 0.1781, 0.0122], ["O", 0.8189, 0.5667, 0.5691], ["O", 0.8094, 0.8656, 0.8058], ["O", 0.0206, 0.8309, 0.7446], ["Si", 0.5334, 0.9827, 0.8108]]}, "run_times": ["r²SCAN and HSE06 on the channel's crystal in our DFT code (8 atoms): 28 s on 16 vCPUs (AMD EPYC).", "melt, quench and vibrations of the glass with PET-MAD, 6 runs (112 atoms): 2,250 to 2,415 s each on 4 vCPUs (AMD EPYC).", "r²SCAN relaxation of the glass in our DFT code, 6 runs (112 atoms): 151 to 645 s each on 16 vCPUs (AMD EPYC, Intel Xeon).", "levels of the glass in our DFT code, once with HSE06 and twice with dielectric-dependent PBE0, 6 runs (112 atoms): 336 to 1,456 s each on 16 vCPUs (AMD EPYC, Intel Xeon).", "melt and quench of the insulator on the channel with PET-MAD, 10 runs (244 atoms): 510 to 2,086 s each on 16 vCPUs (AMD EPYC, Intel Xeon).", "r²SCAN relaxation of the stack in our DFT code, 10 runs (244 atoms): 252 to 697 s each on 16 vCPUs (AMD EPYC, Intel Xeon)."]}